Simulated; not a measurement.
{"formula": "YCoGa", "space_group": "P-62m", "property": "magnetocrystalline anisotropy and orbital moments", "method": {"name": "r²SCAN with spin–orbit coupling, in the projected form, by second variation, summed by tetrahedra, without the spins' canting", "program": "dft", "known_error": "On 20 ferromagnetic metals in our tests, given their measured structures and orders, it had the measured easy direction for 16 and the anisotropy constant within a factor of two for 10, but another order can reverse its sign. r²SCAN has no unique form for spins that can tilt. On 60 random magnets with small cells, in the DFT code but with smearing, older PAW data and coarser k-meshes, the spin–orbit part in its multicollinear form, which we trust less, differed from the projected form's by a median of 21%, and had the other sign for 6."}, "notes": ["The anisotropy is for 0 K, and includes the dipolar energy. We haven't tested the orbital moments against measurements.", "The remaining notes are on the crystal's structure and ground state.", "r²SCAN puts the magnetic metals Cr, Fe and Co too low in energy beside many of their compounds, so one that has been made can seem unstable, most of all where that element is among its competing phases.", "r²SCAN can give a metal moments that are too large, or that the real one lacks, and can choose the wrong order."], "caution": "The crystal's structure or ground state is in some doubt; see the notes after the results.", "values": {"anisotropy_constant_MJ_per_m3": 0.25, "anisotropy_energy_meV_per_magnetic_atom": 0.085, "easy_axis": "c", "direction_is_clear_of_the_k_point_error": true, "orbital_moments_μB": {"spins along c": {"Co1": 0.074, "Co2": 0.081}, "spins along [210]": {"Co1": 0.074, "Co2": 0.067}}}, "structure": {"cell": {"a": 7.034, "c": 3.741}, "sites": [["Y", "3f", 0.4089, 0, 0], ["Co", "1a", 0, 0, 0], ["Co", "2d", "1/3", "2/3", 0.5], ["Ga", "3g", 0.757, 0, 0.5]], "relaxed_in": "r²SCAN", "starting_structure": "a calculated one from the Open Quantum Materials Database"}, "ground_state": {"method": "r²SCAN", "program": "dft", "energy_above_hull_meV_per_atom": 152, "magnetic_order": "antiferromagnetic"}, "notes_on_the_results": {"notes": ["In the calculated order, spins are parallel out to 3.74 Å, and opposed in 2/3 of the Co2–Co2 pairs at 4.06 Å and in 2/3 of the Co1–Co2 pairs at 4.47 Å. An element's sites are numbered as they come in the structure. The real crystal's pattern can be another.", "Spin–orbit coupling is added to the collinear state by second variation. In r²SCAN the spin moments within atomic spheres are Y ±0.12 and ±0.02; Co1 ±0.77; Co2 ±1.35 μB.", "The easiest direction is c. Spins along [210] cost 0.085 meV per magnetic atom more, and along b, the hardest, 0.085. The barrier between the first two is K = 0.254 MJ/m³, to within about 0.014 from the k-points and how they are summed. The order has less symmetry than the crystal, and this is for the domain whose spins are reversed by the shortest step along [110] and kept by that along b.", "In meV per magnetic atom, the energy along [210] less that along c is made of +0.094 from spin–orbit coupling in second variation with smearing, −0.008 from removing the smearing and −0.002 from the dipolar fields between the atoms (without a sample's shape). Half the change in each element's spin–orbit energy is Y +0.018, Co +0.059, Ga +0.016. That splits what two elements cause together equally between them, and would add up to the first part if second order were exact.", "Orbital moments are means over a site's atoms, projected on orthogonalised (Löwdin) atomic orbitals, in second variation, and positive where parallel to the atom's spin.", "The dipolar part is summed over the spin density of the run without spin–orbit coupling. It leaves out each atom's field on itself, taking an atom to be all the points that lie nearest to it. With touching spheres as the atoms, it would be −0.004 meV per magnetic atom, in place of −0.002.", "In its projected form, r²SCAN sees the spin density only along the direction that is being tested, so a tilt of the spins away from that direction has no exchange field. Symmetry lets the spins cant when they lie along some of these directions. The projected form leaves out the energy of that canting, which can exceed the whole anisotropy, and reverse its sign.", "The moments in this calculation differ from the ground state's by up to 0.13 μB, so it may be in another electronic state, with another anisotropy.", "The finest k-mesh has 1,200 points. The directions' energies are summed on it by tetrahedra, which have no smearing but converge more slowly with the k-mesh. The density, the spin and orbital moments and the elements' shares have a Gaussian smearing of 0.1 eV. The PAW data and the cutoff, of 561 eV, are the defaults of the DFT code.", "The remaining notes are on the crystal's structure and ground state.", "Another structure of this formula, one from the Materials Project in space group Pnma, lies 99 meV per atom below the crystal.", "In its magnetic order, a distortion strains the crystal by up to 1.0% and shifts atoms by up to 0.03 Å, which is averaged out in the structure that is given."]}, "run_times": {"this_property": ["r²SCAN single point (18 atoms, 150 k-points, spin-polarised): 52 s on 8 vCPUs (Intel Xeon).", "NumPy and SciPy, dipolar sum over the spin density: 8 s on 8 vCPUs (Intel Xeon).", "r²SCAN single point with force-theorem magnetic anisotropy, continued from the converged state (18 atoms, 150 k-points, 1,200-point k-mesh for the non-self-consistent bands, spin-polarised): 13 min on 8 vCPUs (Intel Xeon).", "Together these used 1.9 vCPU-hours."]}}